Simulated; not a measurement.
{"formula": "CdSnP2", "space_group": "I-42d", "property": "point defect", "of": {"defect": "Fe on Sn's site"}, "method": {"name": "HSE06 supercell at one k-point, with the atoms held where r²SCAN+rVV10 left them after a search in PBEsol, and corrected for its size", "program": "VASP 6.6.1, with our DFT code for the band gap and the permittivities, and pydefect 0.10.1 for the correction", "known_error": "Twelve levels of V to Ni in five semiconductors, none an oxide or halide, lay 0.2 eV too near the valence band on average and up to 0.75."}, "notes": ["Charges from +2 to −4 were calculated, in a supercell of 48 atoms whose images lie 11.0 Å apart. There, at one mean-value k-point, away from Γ, VASP relaxed 33 defect structures with PBEsol, and then, with r²SCAN+rVV10, the best at each charge that the defect held. A relaxation stops, often at its first step in the second functional, once it is predicted to gain under 4 meV more in the first or 8 meV in the second, and that gain is counted. One that runs out of steps may have up to 50 meV left. The size correction (after Kumagai and Oba) uses a static permittivity of 13.2 to 13.4 by axis.", "Only the nearest neighbours are listed, so longer bonds may be left out."], "caution": "Some of these results are doubtful; see the notes after them.", "values": {"host_band_gap_eV": 1.2, "stable_charges": [0, -1, -2], "transition_levels": [{"charges": "0/-1", "above_valence_band_eV": null, "below_conduction_band_eV": null}, {"charges": "-1/-2", "above_valence_band_eV": 1.06, "below_conduction_band_eV": 0.14}]}, "structure": {"cell": {"a": 5.91, "c": 11.553}, "sites": [["Cd", "4a", 0, 0, 0], ["Sn", "4b", 0, 0, 0.5], ["P", "8d", 0.2571, 0.25, 0.125]], "relaxed_in": "r²SCAN+rVV10", "starting_structure": "a calculated one from the Materials Project"}, "ground_state": {"method": "r²SCAN+rVV10", "program": "our DFT code", "energy_above_hull_meV_per_atom": 0, "magnetic_order": "none"}, "notes_on_the_results": {"notes": ["VASP then ran HSE06 on five of the defect's structures and on the perfect cell, with the atoms held. Those are the states that were stable in r²SCAN or might become so, and the hybrid hasn't tested any other charge. The valence-band top is the perfect cell's highest level, moved by r²SCAN's step from its k-point to the true top, and the gap of 1.2 eV is HSE06's by our DFT code. These values leave out spin–orbit coupling, which hardly changes the ground state's gap.", "A carrier is widely spread in the hybrid. In so small a cell its exchange with itself and the size correction then make its level too deep, so that isn't settled. In our tests such acceptors came out 0.15 to 0.35 eV deeper than measured.", "As the Fermi level rises through the gap, the defect's charge goes from 0 to −1, then −2. (0/−1) isn't settled, and came out 0.23 eV above the valence-band top and 0.97 eV below the conduction-band bottom. (−1/−2) lies 1.06 eV above the valence-band top and 0.14 eV below the conduction-band bottom. No positive state was found to be stable in the gap.", "Counting from the valence-band top, the study from r²SCAN+rVV10's energies, in the same gap, has (+1/0) at 0.15 eV; (0/−1) at 0.18 eV.", "At a charge of −2, with four unpaired electrons and 94% of the atoms' spin on one Fe, it has 4 P at 2.33 Å, where Sn had 4 P at 2.52 Å. At a charge of −1, with five unpaired electrons and 86% of the atoms' spin on one Fe, it has 4 P at 2.32 Å, where Sn had 4 P at 2.52 Å. At a charge of 0, with four unpaired electrons and 90% of the atoms' spin on one Fe, it has 4 P at 2.31 Å, where Sn had 4 P at 2.52 Å.", "At a charge of 0 a carrier has a wide orbital, which in so small a cell gains up to 0.11 eV too much by exchange with itself, so it may be bound that much less.", "Where Fe has a partly filled d or f shell, its levels are less sure, since its structures and spins are r²SCAN's, and a hybrid too can misplace such a shell. That near the conduction-band bottom, and at so high a charge, (−1/−2) may not lie in the gap at all, given the error of the correction for the cell's size.", "The remaining notes are on the crystal's structure and ground state.", "At its size, the gap in r²SCAN+rVV10 is typically 20 to 40% too narrow, by our tests, and can be under half the real one."]}, "run_times": {"this_property": ["Our DFT code, r²SCAN single point, 2 runs (8 atoms): 8 s (75 k-points) and 13 s (200 k-points) on 4 vCPUs (AMD EPYC).", "Our DFT code, r²SCAN single point with band energies, 3 runs (8 atoms): from 8 s (5×5×5 k-mesh, bands at 4 k-points) to 20 s (147 k-points, bands at 70 k-points) on 4 vCPUs (AMD EPYC), summing to 37 s.", "Our DFT code, HSE06 single point (8 atoms, 75 k-points): 27 s on 16 vCPUs (AMD EPYC).", "Our DFT code, r²SCAN DFPT Γ-point phonons, permittivity and Born charges with their ground state (8 atoms, 147 k-points, 147-point k-mesh for the density and further k-points of its own for the field's response): 46 s on 16 vCPUs (AMD EPYC).", "pydefect, finite-size charge corrections, 41 runs: 1 to 3 s each on 4 vCPUs (AMD EPYC), summing to 83 s.", "Its runs, timed or not, include those on the perfect crystal, and the semilocal search for the defect's structures."]}}